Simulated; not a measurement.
{"material": "amorphous Mg₀.₅Y₀.₅O₀.₉₁N₀.₂₃ on monolayer WS₂", "family": "amorphous insulators on monolayer channels", "design": {"channel": "WS2", "host": "Y", "guest": "Mg", "share": 0.5, "nitrogen": 0.2}, "what": "band alignment of amorphous Mg₀.₅Y₀.₅O₀.₉₁N₀.₂₃ and monolayer WS₂, as the mean of 16 stacks", "method": "A stack is periodic, with one perfect trigonal prismatic sheet of 12 formula units between the two faces of a film of the insulator. The film was melted and quenched alone by the learned potential PET-MAD, with every mass set to 25 u, and four hydrogens on each face, which extra anions balance (two H₂O in an oxide). Restraints kept it within 21 Å, the anions apart, and each hydrogen on an anion near its face. That potential, with D3's dispersion, laid the sheet on the film and set the stack's height. Then r²SCAN+rVV10 relaxed its atoms for up to about eight steps at Γ, and r²SCAN at one other k-point lined up the sheet and the film's middle by the potentials at their atoms. The insulator's edges are medians over 6 cells of the glass alone, which PET-MAD quenched and r²SCAN relaxed. They are from PBE0 with 1/ε∞ of exact exchange, in one snapshot of PET-MAD's zero-point and 300 K vibrations. The sheet is cut from the 2H crystal, as r²SCAN+rVV10 relaxes that. Its edges are the free sheet's in HSE06, each moved as spin–orbit coupling moves r²SCAN's. The code is our DFT code, but for the crystal, the spin–orbit shifts and the glass's ε∞, which are VASP's. The optical permittivity is from r²SCAN in VASP.", "check_against_measurements": {"summary": "This method failed its check, against 20 barriers for holes by photoemission on MoS₂ and WS₂ of one or more layers. A change of insulator was 1.31 eV off (root mean square), where 0.5 was allowed and predicting no change gives 1.28. The values were 1.0 eV off, and the worst, one each of TiO₂ and ZnO, 2.5 eV. Three changes of channel on silica were 0.95 eV off, against 0.57. Six conduction edges by internal photoemission were from 0.4 eV too low to 1.4 eV too high. These figures are from before hydrogen was tethered to the anions in the melt. The channel's gap, which the barrier for electrons subtracts, is unchecked, as are the density, the permittivity and the bonds.", "properties": {}}, "caveats": ["The barriers rest on the dipoles of the film's faces, which the potential and the assumed amount of hydrogen set, and the standard errors leave that out. The potential feels no long-range field, and nothing keeps a film unpolarised. So a stack's barriers are for the film's middle, between faces whose own can differ by 2 eV. An insulator that is grown on a sheet may meet it quite differently, and its screening of the sheet's gap isn't included.", "A stack has a gap if r²SCAN gives it over 0.3 eV at its one k-point. The others are averaged in, and the mean is unsound if they are the majority.", "By our own rule, a cell is partly crystallised if its cations' strongest Bragg peak is over half a perfect crystal's. Glassy ones have 0.15 to 0.4 of it, and some lie between.", "The hybrid's gaps of these glasses can miss those of real films by about 2 eV either way. Silica's is 9.9 eV against a measured 8.9 (Afanas'ev and Stesmans, 2000).", "The quick quench leaves defects in some films, such as molecules of water, or silicon with under four anions."], "against_photoemission": "This very pair wasn't compared. In the check's Y₂O₃ on monolayer WS₂, the barrier for holes is 1.40 eV below one group's measured value. Nitrogen moves the valence edge, and this design may miss by another amount.", "percent_of_stacks_with_a_gap": 31.25, "channel_gap_ev": 2.09, "values": {"electron_barrier_ev": null, "hole_barrier_ev": null, "insulator_gap_ev": 3.957, "density_g_cm3": 4.168, "optical_permittivity": 3.978}, "standard_errors_of_sampling": {"electron_barrier_ev": 0.078, "hole_barrier_ev": 0.072, "insulator_gap_ev": 0.071, "density_g_cm3": 0.027, "optical_permittivity": 0.021}, "standard_deviation_between_stacks_ev": 0.251, "with_the_glass_edges_from": {"r2scan": {"electron_barrier_ev": null, "hole_barrier_ev": null}, "hse06": {"electron_barrier_ev": null, "hole_barrier_ev": null}, "dielectric_dependent_pbe0_at_rest": {"electron_barrier_ev": null, "hole_barrier_ev": null}}, "partly_crystallised_but_counted_with_the_rest": {"stacks": "0 of 16", "cells_of_the_glass": "0 of 6"}, "estimate_for_four_sheets": {"how": "No such stack was calculated. Four free sheets' edges are placed by the potentials at their outermost sheet's atoms, in the monolayer's line-up. They are from a 6×6 k-mesh, which can widen the gap by about 0.1 eV.", "electron_barrier_ev": null, "hole_barrier_ev": null, "channel_gap_ev": 1.674}, "definitions": "The barrier for holes is the channel's valence edge less the insulator's, and that for electrons is the insulator's conduction edge less the channel's. By our own rule, the glass's valence edge passes over one filled level for every 20 anions, which in oxides usually puts it 0.2 to 0.7 eV under the highest, and with nitrogen can put it further. Its conduction edge passes over up to as many empty levels that are spread over fewer than ten atoms.", "notes_on_the_results": {"why_null": "Most of this design's stacks have no gap, so charge can cross their interfaces and pin the line-up. The mean barriers are left null, as are those of each stack with no gap."}, "run_times": ["r²SCAN and HSE06 on the channel in our DFT code, 2 runs (3 to 12 atoms): 22 to 28 s each on 16 vCPUs (AMD EPYC, Intel Xeon).", "melt, quench and vibrations of the glass with PET-MAD, 6 runs (111 atoms): 2,197 to 2,276 s each on 4 vCPUs (AMD EPYC).", "r²SCAN relaxation of the glass in our DFT code, 6 runs (111 atoms): 124 to 615 s each on 16 vCPUs (AMD EPYC, Intel Xeon).", "levels of the glass in our DFT code, once with HSE06 and twice with dielectric-dependent PBE0, 6 runs (111 atoms): 266 to 409 s each on 16 vCPUs (AMD EPYC).", "melt and quench of the film with PET-MAD, 16 runs (136 atoms): 1,553 to 2,861 s each on 4 vCPUs (AMD EPYC).", "relaxation of the sheet on the film with PET-MAD and D3, 16 runs (172 atoms): 192 to 574 s each on 4 vCPUs (AMD EPYC, Intel Xeon).", "r²SCAN+rVV10 relaxation of the stack in our DFT code, 16 runs (172 atoms): 74 to 234 s each on 16 vCPUs (AMD EPYC)."]}